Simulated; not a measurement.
{"formula": "C18H11IN2O", "space_group": "P-1", "property": "electric field gradients and quadrupole couplings", "method": {"name": "r²SCAN+rVV10", "program": "dft", "known_error": "In our tests on 74 crystals, 83 quadrupole couplings of various elements lay typically 10% from the measured ones, and within 25% four times in five, though small ones can be far off."}, "notes": ["The gradients are for atoms at rest. Vzz is the tensor's principal value of largest size. A coupling is the size of eQVzz/h, for the isotope's tabulated quadrupole moment Q (Stone, IAEA, INDC(NDS)-0833, 2021). A site's number counts its element's sites in the structure's order.", "Spin–orbit coupling is left out, which can move the gradients at and beside I. In our tests it moved some heavy elements' by next to nothing, and Bi's in Bi₂Se₃ by over half.", "Our tests had no ²H, and no ¹⁴N in a molecule. Where water or a CH₃, NH₃ or NH₄ group turns, a measured coupling is an average, and can be far smaller.", "The remaining notes are on the crystal's structure and ground state.", "In a crystal of molecules, the gap in r²SCAN+rVV10 was typically 35 to 45% narrower than by G₀W₀ in our tests."], "structure": {"cell": {"a": 7.082, "b": 8.26, "c": 13, "alpha": 95.95, "beta": 100.73, "gamma": 111.23}, "sites": [["C", "2i", 0.1142, 0.3762, 0.2805], ["C", "2i", 0.1337, 0.3966, 0.1763], ["C", "2i", 0.1385, 0.5162, 0.355], ["C", "2i", 0.1779, 0.5598, 0.1485], ["C", "2i", 0.2059, 0.7025, 0.2255], ["C", "2i", 0.2242, 0.8456, 0.3855], ["C", "2i", 0.2325, 0.8734, 0.4986], ["C", "2i", 0.2585, 0.0523, 0.6652], ["C", "2i", 0.2511, 0.8826, 0.2272], ["C", "2i", 0.2679, 0.2082, 0.8394], ["C", "2i", 0.2674, 0.0495, 0.5597], ["C", "2i", 0.2811, 0.2064, 0.7321], ["C", "2i", 0.2909, 0.3607, 0.9028], ["C", "2i", 0.3073, 0.2087, 0.5191], ["C", "2i", 0.3187, 0.3655, 0.6905], ["C", "2i", 0.3271, 0.5177, 0.8615], ["C", "2i", 0.333, 0.3616, 0.5834], ["C", "2i", 0.3411, 0.5206, 0.7577], ["H", "2i", 0.0785, 0.2484, 0.3036], ["H", "2i", 0.1191, 0.5078, 0.4346], ["H", "2i", 0.1115, 0.2829, 0.1186], ["H", "2i", 0.192, 0.5822, 0.0691], ["H", "2i", 0.2343, 0.9317, 0.6966], ["H", "2i", 0.2365, 0.0856, 0.8695], ["H", "2i", 0.281, 0.3611, 0.985], ["H", "2i", 0.3203, 0.2085, 0.4376], ["H", "2i", 0.3439, 0.6371, 0.9125], ["H", "2i", 0.3654, 0.4838, 0.5529], ["H", "2i", 0.3686, 0.6409, 0.7253], ["O", "2i", 0.2095, 0.747, 0.5454], ["N", "2i", 0.188, 0.68, 0.3281], ["N", "2i", 0.2609, 0.9659, 0.3217], ["I", "2i", 0.3015, -0.0013, 0.0957]], "relaxed_in": "r²SCAN+rVV10", "starting_structure": "a measured one from the Crystallography Open Database"}, "values": {"sites": {"C1": {"Vzz_1e21_V_per_m2": 2.71, "asymmetry": 0.09}, "C2": {"Vzz_1e21_V_per_m2": 3.22, "asymmetry": 0.08}, "C3": {"Vzz_1e21_V_per_m2": -3.78, "asymmetry": 0.23}, "C4": {"Vzz_1e21_V_per_m2": 2.52, "asymmetry": 0.38}, "C5": {"Vzz_1e21_V_per_m2": -2.53, "asymmetry": 0.32}, "C6": {"Vzz_1e21_V_per_m2": 2.57, "asymmetry": 0.09}, "C7": {"Vzz_1e21_V_per_m2": 3.77, "asymmetry": 0.19}, "C8": {"Vzz_1e21_V_per_m2": 3.31, "asymmetry": 0.11}, "C9": {"Vzz_1e21_V_per_m2": 1.88, "asymmetry": 0.2}, "C10": {"Vzz_1e21_V_per_m2": 2.73, "asymmetry": 0.37}, "C11": {"Vzz_1e21_V_per_m2": 2.32, "asymmetry": 0.57}, "C12": {"Vzz_1e21_V_per_m2": 2.83, "asymmetry": 0.07}, "C13": {"Vzz_1e21_V_per_m2": 2.8, "asymmetry": 0.23}, "C14": {"Vzz_1e21_V_per_m2": 3.27, "asymmetry": 0.32}, "C15": {"Vzz_1e21_V_per_m2": 3.03, "asymmetry": 0.1}, "C16": {"Vzz_1e21_V_per_m2": 2.85, "asymmetry": 0.23}, "C17": {"Vzz_1e21_V_per_m2": 2.85, "asymmetry": 0.25}, "C18": {"Vzz_1e21_V_per_m2": 2.98, "asymmetry": 0.21}, "H1": {"Vzz_1e21_V_per_m2": 2.87, "asymmetry": 0.06, "isotope": "2H", "quadrupole_coupling_size_MHz": 0.198, "highest_NQR_line_MHz": 0.152}, "H2": {"Vzz_1e21_V_per_m2": 2.85, "asymmetry": 0.06, "isotope": "2H", "quadrupole_coupling_size_MHz": 0.197, "highest_NQR_line_MHz": 0.15}, "H3": {"Vzz_1e21_V_per_m2": 2.87, "asymmetry": 0.06, "isotope": "2H", "quadrupole_coupling_size_MHz": 0.198, "highest_NQR_line_MHz": 0.152}, "H4": {"Vzz_1e21_V_per_m2": 2.89, "asymmetry": 0.07, "isotope": "2H", "quadrupole_coupling_size_MHz": 0.2, "highest_NQR_line_MHz": 0.153}, "H5": {"Vzz_1e21_V_per_m2": 2.85, "asymmetry": 0.03, "isotope": "2H", "quadrupole_coupling_size_MHz": 0.197, "highest_NQR_line_MHz": 0.149}, "H6": {"Vzz_1e21_V_per_m2": 2.88, "asymmetry": 0.08, "isotope": "2H", "quadrupole_coupling_size_MHz": 0.199, "highest_NQR_line_MHz": 0.153}, "H7": {"Vzz_1e21_V_per_m2": 2.91, "asymmetry": 0.07, "isotope": "2H", "quadrupole_coupling_size_MHz": 0.201, "highest_NQR_line_MHz": 0.154}, "H8": {"Vzz_1e21_V_per_m2": 2.82, "asymmetry": 0.05, "isotope": "2H", "quadrupole_coupling_size_MHz": 0.195, "highest_NQR_line_MHz": 0.149}, "H9": {"Vzz_1e21_V_per_m2": 2.88, "asymmetry": 0.06, "isotope": "2H", "quadrupole_coupling_size_MHz": 0.199, "highest_NQR_line_MHz": 0.152}, "H10": {"Vzz_1e21_V_per_m2": 2.83, "asymmetry": 0.06, "isotope": "2H", "quadrupole_coupling_size_MHz": 0.196, "highest_NQR_line_MHz": 0.15}, "H11": {"Vzz_1e21_V_per_m2": 2.8, "asymmetry": 0.07, "isotope": "2H", "quadrupole_coupling_size_MHz": 0.194, "highest_NQR_line_MHz": 0.149}, "O": {"Vzz_1e21_V_per_m2": -17.0, "asymmetry": 0.02, "isotope": "17O", "quadrupole_coupling_size_MHz": 10.5, "highest_NQR_line_MHz": 3.16}, "N1": {"Vzz_1e21_V_per_m2": -3.12, "asymmetry": 0.06, "isotope": "14N", "quadrupole_coupling_size_MHz": 1.54, "highest_NQR_line_MHz": 1.18}, "N2": {"Vzz_1e21_V_per_m2": -9.13, "asymmetry": 0.08, "isotope": "14N", "quadrupole_coupling_size_MHz": 4.51, "highest_NQR_line_MHz": 3.48}, "I": {"Vzz_1e21_V_per_m2": 109, "asymmetry": 0.07, "Vzz_axis": "towards a neighbouring C", "isotope": "127I", "quadrupole_coupling_size_MHz": 1806, "highest_NQR_line_MHz": 541}}}, "ground_state": {"method": "r²SCAN+rVV10", "program": "dft", "energy_above_hull_meV_per_atom": 262, "magnetic_order": "none"}, "notes_on_the_results": {"notes": ["By Löwdin's projections, I's p orbital along the axis of Vzz holds 1.09 electrons, and the two across it 1.94 each on average. These counts move charge from anions to cations, so they compare only between sites with like neighbours, and to about 0.03 electron. In our tests such counts followed large changes of a gradient, but not always those of about 10%.", "The remaining notes are on the crystal's structure and ground state.", "Its volume ends 9% smaller than in the measured structure from which it began. The calculation leaves out thermal and zero-point expansion."]}, "run_times": {"this_property": ["r²SCAN+rVV10 single point with electric field gradients (66 atoms, 72 k-points): 47 s on 16 vCPUs (Intel Xeon).", "r²SCAN+rVV10 single point (66 atoms, 72 k-points): 68 s on 16 vCPUs (AMD EPYC).", "Together these used 31 vCPU-minutes."]}}